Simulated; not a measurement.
{"formula": "YP5", "space_group": "P2_1/m", "property": "point defect", "of": {"defect": "Se on P's site", "site": ["P", "4f", 0.2881, 0.5287, 0.4035]}, "method": {"name": "HSE06 supercell at one k-point, with the atoms held where r²SCAN left them after a search in PBEsol, and corrected for its size", "program": "VASP 6.6.1, with our DFT code for the band gap and the permittivities, and pydefect 0.10.1 for the correction", "known_error": "Twenty donors' levels were 0.13 eV from measured ones on average, but the eight deeper than 0.1 eV were 0.3 off and the worst 1.2."}, "notes": ["Only the nearest neighbours are listed, so longer bonds may be left out.", "A shallow level's depth isn't the hybrid's own, since the model takes its mass and permittivity from the study in r²SCAN."], "caution": "Some of these results are doubtful; see the notes after them.", "structure": {"cell": {"a": 4.97, "b": 9.419, "c": 5.367, "beta": 102.24}, "sites": [["Y", "2e", 0.003, 0.25, 0.3475], ["P", "2e", 0.2809, 0.25, 0.8936], ["P", "4f", 0.2881, 0.5287, 0.4035], ["P", "4f", 0.3847, 0.5919, 0.0456]], "relaxed_in": "r²SCAN", "starting_structure": "a calculated one from the Materials Project"}, "values": {"host_band_gap_eV": 0.71, "stable_charges": [1, 0], "further_charges_may_be_stable": true, "transition_levels": [{"charges": "+1/0", "above_valence_band_eV": 0.67, "below_conduction_band_eV": 0.04, "kind": "shallow donor"}]}, "ground_state": {"method": "r²SCAN", "program": "our DFT code", "energy_above_hull_meV_per_atom": 0, "magnetic_order": "none"}, "notes_on_the_results": {"notes": ["Charges from +1 to −1 were calculated, in a supercell of 48 atoms whose images lie 10.2 Å apart. There, at one mean-value k-point, away from Γ, VASP relaxed eleven defect structures with PBEsol, and then, with r²SCAN, the best at each charge that the defect held. A relaxation stops, often at its first step in the second functional, once it is predicted to gain under 4 meV more in the first or 8 meV in the second, and that gain is counted. One that runs out of steps may have up to 50 meV left. The size correction (after Kumagai and Oba) uses a static permittivity of 12.4 to 14.7 by axis. Of three sites it is on the one that is lowest at a charge of +1, by 0.01 and 0.95 eV in PBEsol. Its other charges were started only there, and on another site its levels may differ.", "VASP then ran HSE06 on two of the defect's structures and on the perfect cell, with the atoms held. Those are the states that were stable in r²SCAN or might become so, and the hybrid hasn't tested any other charge. The valence-band top is the perfect cell's highest level, moved by r²SCAN's step from its k-point to the true top, and the gap of 0.7 eV is HSE06's by our DFT code.", "As the Fermi level rises through the gap, the defect's charge goes from +1 to 0. (+1/0) is shallow: no deeper state of its electron was found, and a hydrogen-like model with a calculated band mass of 0.49 free-electron masses binds it by roughly 0.038 eV. No negative state was found to be stable in the gap.", "Counting from the valence-band top, the study from r²SCAN's energies, in the same gap, has (+1/0) shallow, about 0.038 eV from the conduction-band bottom by a hydrogen-like model.", "At a charge of +1, it has 2 P at 2.28 to 2.35 Å, where P had 2 P at 2.16 to 2.21 Å.", "At a charge of −1 the extra electrons spread widely from each of the search's usual starting structures that settled in PBEsol, whose conduction band lies too low. So four distorted starting structures were relaxed again at a k-point where that band lies 0.44 eV higher. None gave a settled structure with those electrons localised in the gap. A DX centre isn't ruled out.", "The remaining notes are on the crystal's structure and ground state.", "In r²SCAN, a gap as narrow as this crystal's is often half the real one, or less."]}, "run_times": {"this_property": ["Our DFT code, r²SCAN single point (12 atoms, 40 k-points): 6 s on 4 vCPUs (AMD EPYC).", "Our DFT code, HSE06 single point with band energies (12 atoms, 72 k-points, bands at 2 k-points): 1.7 min on 16 vCPUs (AMD EPYC).", "Our DFT code, r²SCAN single point with band energies (12 atoms, 90 k-points, bands at 4 k-points): 12 s on 4 vCPUs (AMD EPYC).", "Our DFT code, r²SCAN DFPT Γ-point phonons, permittivity and Born charges with their ground state (12 atoms, 108 k-points, further k-points of its own for the field's response): 1.8 min on 16 vCPUs (AMD EPYC).", "pydefect, finite-size charge corrections, 11 runs: 2 to 3 s each on 4 vCPUs, summing to 25 s.", "Its runs, timed or not, include those on the perfect crystal, and the semilocal search for the defect's structures."]}}